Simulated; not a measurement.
{"formula": "SrB4S7", "space_group": "Pmn2_1", "property": "lattice thermal conductivity", "of": {"temperature_K": 600}, "method": {"name": "the phonons' Boltzmann equation with three-phonon, four-phonon and isotope scattering, and wave-like tunnelling between branches, on forces from r²SCAN", "program": "The DFT code, phono3py 4.13 and FourPhonon 1.3, with our own scripts for the force constants", "known_error": "In our test of r²SCAN near 300 K on 44 crystals that are bonded in three dimensions, it lay typically 13% above single crystals' measured values and 50% above polycrystals', and one in ten was off by a factor of 2."}, "notes": ["The crystal is taken as perfectly ordered, and any mixing of its elements on one kind of site, as in a solid solution, would usually lower the conductivity, and greatly if their masses differ widely.", "The conductivity is a mean over directions, for the perfect lattice as it is at 0 K, whether or not that survives to this temperature.", "The force constants were fitted to the forces in 70 randomly displaced supercells, with Born charges found by perturbation theory with r²SCAN.", "The strongest bonds set the cubic forces' share, which says little of a loosely held atom.", "The carriers' medians are weighted by the heat that each mode carries, and that of the free path needn't be the product of the other two. These medians follow whichever modes still carry the heat, so more scattering can raise them.", "Branches are counted from the lowest at each wavevector.", "The phonons' mesh has 243 wavevectors, and a listed mode's share of the heat is that of all its equivalent wavevectors together. The modes nearest Γ also stand for the longer waves that the mesh misses, so their shares, and those of the lowest frequencies, depend on the mesh.", "Tunnelling between branches is in the conductivity, and is left out of the shares of the heat and of the medians.", "An element's sites are numbered in the order in which the structure lists them.", "Wavevectors q are in the reciprocal axes of the conventional cell.", "The remaining notes are on the crystal's structure and ground state.", "The gap in r²SCAN is typically 20 to 30% too narrow, by our tests."], "values": {"conductivity_W_per_m_K": 2.3, "conductivity_by_axis_W_per_m_K": {"a": 1.7, "b": 2.5, "c": 2.7}, "isotopically_pure_conductivity_W_per_m_K": 2.4, "conductivity_in_100_nm_grains_W_per_m_K": 2.0, "conductivity_by_axis_within_one_100_nm_grain_W_per_m_K": {"a": 1.4, "b": 2.2, "c": 2.4}, "frequency_below_which_heat_is_carried_in_100_nm_grains_cm-1": {"50%": 131, "90%": 340}, "percent_of_heat_by_the_lowest_three_branches_in_100_nm_grains": 33, "lattice_thermal_diffusivity_mm2_per_s": 0.99, "isochoric_heat_capacity_MJ_per_m3_K": 2.35, "heat_carriers": {"median_free_path_nm": 4.3, "median_speed_km_per_s": 2.7, "median_lifetime_ps": 1.8, "percent_of_heat_capacity_that_carries_half_the_heat": 1.8}, "frequency_below_which_heat_is_carried_cm-1": {"50%": 107, "90%": 332}, "percent_of_heat_by_frequency_cm-1": {"0 to 50": 34, "50 to 100": 14, "100 to 150": 13, "150 to 200": 6, "200 to 250": 6, "250 to 300": 9, "300 to 350": 11, "350 to 400": 3, "over 400": 3}, "percent_of_heat_by_branch": {"1": 19, "2": 14, "3": 10, "4": 1, "5": 3, "6": 0, "7 to 72": 52}, "modes_that_carry_the_most_heat": [{"branch": 3, "at": "q = (0, 1/9, 0)", "equivalent_wavevectors": 2, "frequency_cm-1": 46, "speed_km_per_s": 6.2, "lifetime_ps": 14, "percent_of_heat": 4.1}, {"branch": 1, "at": "q = (0, 0, 1/9)", "equivalent_wavevectors": 2, "frequency_cm-1": 26, "speed_km_per_s": 3.6, "lifetime_ps": 35, "percent_of_heat": 3.5}, {"branch": 2, "at": "q = (0, 0, 1/9)", "equivalent_wavevectors": 2, "frequency_cm-1": 29, "speed_km_per_s": 4.0, "lifetime_ps": 23, "percent_of_heat": 3.0}, {"branch": 3, "at": "q = (1/3, 0, 0)", "equivalent_wavevectors": 2, "frequency_cm-1": 51, "speed_km_per_s": 5.0, "lifetime_ps": 10, "percent_of_heat": 2.8}, {"branch": 1, "at": "q = (1/3, 1/9, 0)", "equivalent_wavevectors": 4, "frequency_cm-1": 40, "speed_km_per_s": 3.3, "lifetime_ps": 16, "percent_of_heat": 2.7}, {"branch": 1, "at": "q = (1/3, 0, 0)", "equivalent_wavevectors": 2, "frequency_cm-1": 35, "speed_km_per_s": 3.9, "lifetime_ps": 15, "percent_of_heat": 2.5}, {"branch": 2, "at": "q = (1/3, 0, 0)", "equivalent_wavevectors": 2, "frequency_cm-1": 35, "speed_km_per_s": 3.9, "lifetime_ps": 14, "percent_of_heat": 2.2}, {"branch": 1, "at": "q = (1/3, 1/9, 1/9)", "equivalent_wavevectors": 8, "frequency_cm-1": 46, "speed_km_per_s": 3.0, "lifetime_ps": 9.0, "percent_of_heat": 2.1}], "heat_capacity_weighted_anharmonic_linewidth_percent_of_frequency": 2.5, "cubic_forces_at_classical_thermal_displacements_percent_of_harmonic": 19, "four_phonon_percent_of_heat_carrying_phonons_scattering": 14, "tunnelling_percent_of_conductivity": 19}, "structure": {"cell": {"a": 13.227, "b": 5.511, "c": 5.321}, "sites": [["Sr", "2a", 0, 0.1918, 0], ["B", "4b", 0.1232, 0.6716, 0.4073], ["B", "4b", 0.248, 0.1755, 0.4263], ["S", "2a", 0, 0.8172, 0.5263], ["S", "4b", 0.1252, 0.337, 0.5013], ["S", "4b", 0.1259, 0.7137, 0.0487], ["S", "4b", 0.2392, 0.8418, 0.549]], "relaxed_in": "r²SCAN", "starting_structure": "a calculated one from the Alexandria database"}, "ground_state": {"method": "r²SCAN", "program": "dft", "energy_above_hull_meV_per_atom": 15, "magnetic_order": "none"}, "notes_on_the_results": {"notes": ["The conductivity would be 17% higher without four-phonon scattering, and 1% lower in the relaxation-time approximation.", "Our own correction for the longest sound waves, which phono3py's mesh samples poorly, gives 12% of the conductivity.", "The grains' walls are taken to scatter every phonon. The conductivity in grains includes 0.43 W/(m K) of tunnelling, which was calculated again with the walls' scattering added to the modes' widths. The values by axis within one grain include tunnelling.", "Tunnelling isn't calculated again for the mean values without four-phonon scattering and with one isotope of each element, but is held at 0.43 W/(m K).", "By the fitted force constants, the lowest optical mode at Γ is 65 cm⁻¹, moving the atoms mostly along c, with 89% of its kinetic energy on Sr and 10% on S; and the lowest mode of the waves that double the cell, at q = (1/2, 0, 0), is 49 cm⁻¹, with 55% of its kinetic energy on Sr and 38% on S (13% on S3 and 12% on S2). A mode can be low because its atoms are heavy, so these shares needn't show which atom is held most loosely.", "A separate calculation of its harmonic spectrum, by frozen waves, found no imaginary mode at its own wavevectors."]}, "run_times": {"this_property": ["Drawing of randomly displaced supercells: 2 s on 4 vCPUs (AMD EPYC).", "r²SCAN single point, 74 runs: from 9 s (72 atoms, 6 k-points) to 57 s (120 atoms, 20 k-points) on 16 vCPUs (AMD EPYC), summing to 23 min.", "r²SCAN DFPT permittivity and Born charges with their ground state (24 atoms, 24 k-points, further k-points of its own for the field's response): 28 s on 16 vCPUs (AMD EPYC).", "phono3py and FourPhonon, phonon Boltzmann transport with three-phonon scattering and randomly sampled four-phonon processes, after a fit of force constants to given forces (24 atoms, 243 three-phonon q-points): 9.2 min on 16 vCPUs (AMD EPYC).", "Together these used 8.7 vCPU-hours."]}}